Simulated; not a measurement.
{"formula": "Li6Nb2O7", "space_group": "P-1", "property": "electronic permittivity and Born charges", "method": {"name": "HSE06 perturbation theory, with the ions held, on the structure from r²SCAN", "program": "dft", "known_error": "In our tests of HSE06 on 19 crystals without moments, the electronic permittivity was typically 2% from the measured one, and at worst 35% too low."}, "notes": ["The indices and the reflectance, at normal incidence, hold well below the gap and above the vibrations, and the polarisability is by Clausius and Mossotti's relation. A single permittivity is a mean over directions, and the single index and the reflectance follow from the mean electronic permittivity. The principal indices are listed lowest first, and the birefringence is their spread.", "Tensors have x along a and y in the plane of a and b, and a Born tensor is that of the atom at its site's listed position, with a row for each direction of the field. An element's sites are numbered in the structure's order."], "caution": "Some of these results are doubtful; see the notes after them.", "values": {"electronic_permittivity": 4.25, "refractive_index": 2.06, "principal_refractive_indices": [1.834, 1.932, 2.38], "birefringence": 0.546, "reflectance_below_the_gap": 0.12, "electronic_polarisability_Å3_per_formula_unit": 18.3, "electronic_permittivity_tensor": [[5.15, -0.86, 0.1], [-0.86, 4.14, -0.24], [0.1, -0.24, 3.48]], "born_charges_e": [{"site": "Li1", "mean": 1.07, "tensor": [[1.03, 0.03, 0.12], [0.01, 0.63, -0.02], [0.07, 0.21, 1.55]]}, {"site": "Li2", "mean": 1.03, "tensor": [[1.11, 0.02, 0.04], [0.04, 1.36, 0.03], [0.05, -0.01, 0.63]]}, {"site": "Li3", "mean": 1.14, "tensor": [[0.92, 0.06, -0.03], [0.11, 1.23, -0.05], [-0.06, -0.11, 1.26]]}, {"site": "Nb", "mean": 4.23, "tensor": [[4.33, -0.11, -1.53], [0.06, 4.42, -0.07], [-0.74, -0.51, 3.93]]}, {"site": "O1", "mean": -2.74, "tensor": [[-2.38, 2.63, 0.86], [1.36, -4.89, -0.62], [0.22, 0, -0.95]]}, {"site": "O2", "mean": -2.37, "tensor": [[-3.49, -0.92, 0.67], [-0.14, -1.31, 0.25], [0.18, 0.16, -2.31]]}, {"site": "O3", "mean": -1.57, "tensor": [[-1.25, -0.36, 0.03], [-0.46, -2.05, -0.48], [-0.12, -0.3, -1.43]]}, {"site": "O4", "mean": -2.15, "tensor": [[-1.47, -0.04, 0.27], [-0.29, -1.83, 0.65], [0.51, 0.57, -3.16]]}]}, "structure": {"cell": {"a": 5.154, "b": 5.253, "c": 5.937, "alpha": 85.35, "beta": 70.21, "gamma": 76.77}, "sites": [["Li", "2i", 0.2507, 0.5789, 0.4518], ["Li", "2i", 0.2565, 0.1155, 0.1548], ["Li", "2i", 0.3135, 0.1348, 0.688], ["Nb", "2i", 0.2732, 0.6286, 0.9397], ["O", "1a", 0, 0, 0], ["O", "2i", 0.0015, 0.4837, 0.2298], ["O", "2i", 0.4698, 0.7561, 0.1458], ["O", "2i", 0.4877, 0.7522, 0.6389]], "relaxed_in": "r²SCAN", "starting_structure": "a calculated one from the Open Quantum Materials Database"}, "ground_state": {"method": "r²SCAN", "program": "dft", "energy_above_hull_meV_per_atom": 66, "magnetic_order": "none"}, "notes_on_the_results": {"notes": ["Where the gap without exact exchange is narrow or closed, as it is here, HSE06's electronic permittivity can be far off.", "The structure's stability wasn't tested in HSE06. In r²SCAN a vibration at Γ is imaginary, at 50i cm⁻¹.", "The remaining notes are on the crystal's structure and ground state.", "In r²SCAN, a gap as narrow as this crystal's is often half the real one, or less."]}, "run_times": {"this_property": ["HSE06 single point (15 atoms, 72 k-points): 23 s on 16 vCPUs (AMD EPYC).", "HSE06 DFPT permittivity and Born charges with their ground state (15 atoms, 72 k-points): 19 min on 16 vCPUs (AMD EPYC).", "HSE06 DFPT permittivity and Born charges with their ground state (15 atoms, 245 k-points, 384-point k-mesh for the field's response in a reduced basis, 960-point k-mesh for the sum of the electric susceptibility, 18-point k-mesh for the exact exchange in that response): 27 min on 32 vCPUs (AMD EPYC).", "Together these used 19 vCPU-hours."]}}